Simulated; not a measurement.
{"formula": "PbZrO4", "space_group": "I4_1/a", "property": "effective masses", "method": {"name": "r²SCAN without spin–orbit coupling or phonons, as the bare bands' conductivity masses, averaged over each edge's carriers at 300 K", "program": "The DFT code and BoltzTraP2 26.3.1", "known_error": "We have no test on bands as narrow as its holes', whose masses depend strongly on the functional, and whose real carriers often hop as small polarons, while in our tests the electrons' masses of 12 semiconductors were 8% off HSE06's."}, "notes": ["A carrier's mass is the harmonic mean over directions.", "The distance to the next band is the least at one k-point, among the states within 0.1 eV of the edge.", "Spin–orbit coupling on its heavy atoms can change the masses markedly.", "The remaining notes are on the crystal's structure and ground state.", "The gap in r²SCAN is typically 20 to 30% too narrow, by our tests."], "structure": {"origin_choice": 2, "cell": {"a": 5.209, "c": 10.763}, "sites": [["Pb", "4a", 0, 0.25, 0.125], ["Zr", "4b", 0, 0.25, 0.625], ["O", "16f", 0.2166, 0.0267, 0.7816]], "relaxed_in": "r²SCAN", "starting_structure": "a calculated one from the Open Quantum Materials Database"}, "values": {"electron_mass_mₑ": 0.45, "electron_masses_by_direction_mₑ": {"in the ab plane": 0.41, "along c": 0.52}, "electron_density_of_states_mass_mₑ": 0.43, "effective_density_of_conduction_states_at_300_K_per_cm3": 7.1e+18, "conduction_bottom_at": "Γ", "distance_to_the_next_conduction_band_eV": 1.29, "hole_mass_mₑ": 4.0, "hole_masses_by_direction_mₑ": {"in the ab plane": 3.8, "along c": 4.5}, "hole_density_of_states_mass_mₑ": 4.5, "effective_density_of_valence_states_at_300_K_per_cm3": 2.4e+20, "valence_top_at": "Γ", "distance_to_the_next_valence_band_eV": 0.08}, "ground_state": {"method": "r²SCAN", "program": "dft", "energy_above_hull_meV_per_atom": 47, "magnetic_order": "none"}, "run_times": {"this_property": ["r²SCAN single point with band energies, 3 runs (12 atoms, 75 k-points): from 5 s (bands at 1 k-point) to 8 s (bands at 67 k-points) on 4 vCPUs (AMD EPYC), summing to 19 s.", "r²SCAN single point with band energies, 4 runs (12 atoms, 75 k-points): from 7 s (bands at 231 k-points) to 9 s (bands at 275 k-points) on 16 vCPUs (AMD EPYC), summing to 31 s.", "BoltzTraP2, band interpolation and Boltzmann transport (12 atoms, 7 bands, 568 irreducible k-points): 38 s on 4 vCPUs (AMD EPYC).", "Together these used 12 vCPU-minutes."]}}